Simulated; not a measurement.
{"formula": "Li8SiO6", "space_group": "P6_3cm", "property": "Pockels effect", "method": {"name": "r²SCAN perturbation theory for χ⁽²⁾, the Raman tensors, the Born charges and the vibrations at Γ, in a clamped cell at 0 K and at low optical frequency", "program": "The DFT code, with our own scripts for combining those by Veithen, Gonze and Ghosez's formula", "known_error": "In our tests on ten bulk crystals with gaps over 1.5 eV in r²SCAN, a main entry was typically 16% from the measured one and 0.6 to 1.3 times it, but three or four times off against films of AlN and GaN, and other entries were rougher."}, "notes": ["r is in Voigt's notation, with x along a and z along c. Symmetry gives the entries that aren't listed, and all change sign in the inverted crystal.", "Each largest value is over all polarisations of the light and directions of the field. The field's sense, which isn't given, is the one that makes r positive, and its parts' signs follow that.", "A field E changes the refractive index n by −n³rE/2.", "The remaining notes are on the crystal's structure and ground state.", "The gap in r²SCAN is typically 20 to 30% too narrow, by our tests."], "structure": {"cell": {"a": 5.389, "c": 10.572}, "sites": [["Li", "4b", "1/3", "2/3", 0], ["Li", "6c", 0.3087, 0, 0.1416], ["Li", "6c", 0.3931, 0, 0.7822], ["Si", "2a", 0, 0, 0.4122], ["O", "2a", 0, 0, 0.2545], ["O", "4b", "1/3", "2/3", 0.1921], ["O", "6c", 0.2887, 0, 0.9587]], "relaxed_in": "r²SCAN", "starting_structure": "a measured one from the Crystallography Open Database"}, "values": {"largest_r_pm_per_V": 1.59, "largest_n3r_pm_per_V": 6.81, "largest_n3r_over_the_permittivity_along_the_field_pm_per_V": 1.01, "of_the_largest_r": {"light_polarised": "along c", "field": "along c", "electrons_part_pm_per_V": 0.44, "ions_part_pm_per_V": 1.15, "clamped_permittivity_along_the_field": 6.76, "vibrations_that_give_most": [{"frequency_cm-1": 345, "part_pm_per_V": 0.55, "kinetic_energy": "64% on O and 26% on Li"}, {"frequency_cm-1": 444, "part_pm_per_V": 0.5, "kinetic_energy": "81% on Li and 15% on O"}, {"frequency_cm-1": 809, "part_pm_per_V": -0.29, "kinetic_energy": "81% on O and 13% on Si"}]}, "r_pm_per_V": {"r33": 1.59, "r13": -0.73, "r51": -0.46}, "electrons_parts_pm_per_V": {"r33": 0.44, "r13": -0.2, "r51": -0.2}, "ions_parts_pm_per_V": {"r33": 1.15, "r13": -0.53, "r51": -0.26}, "refractive_indices_for_light_polarised": {"across c": 1.617, "along c": 1.625}}, "ground_state": {"method": "r²SCAN", "program": "dft", "energy_above_hull_meV_per_atom": 0, "magnetic_order": "none"}, "notes_on_the_results": {"notes": ["The electrons' response keeps r²SCAN's own gap, which is about 5.4 eV on its k-mesh, though a mesh can miss the band edges. The cell is clamped, as above its acoustic resonances, so the part that a piezoelectric strain adds is left out.", "The product n³r is largest for about the same light and field as r.", "The ratio of n³r to the clamped permittivity along the field is largest for about the same light and field as r."]}, "run_times": {"this_property": ["r²SCAN DFPT Raman tensors and χ⁽²⁾ with their ground state (30 atoms, 18 k-points, 32-point k-mesh for the density and further k-points of its own for the field's response): 24 s on 16 vCPUs (AMD EPYC).", "r²SCAN DFPT Γ-point phonons, permittivity and Born charges with their ground state (30 atoms, 75 k-points, further k-points of its own for the field's response): 4.5 min on 4 vCPUs (Intel Xeon Platinum 8488C).", "Together these used 24 vCPU-minutes."]}}